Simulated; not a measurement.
{"formula": "Ba2CaBiO6", "space_group": "R-3", "property": "magnetic moments under pressure", "method": {"name": "r²SCAN, from cells of slightly less and more volume with the shape and atoms relaxed, at 0 K", "program": "dft", "known_error": "In our tests of r²SCAN on three strongly magnetic metals, the net moment's fall with pressure was within 12% of the measured one in two of them, but three times too small in YFe₂, and in 29 crystals whose d ln m/d ln V was 1 or more, another meta-GGA found no magnetic order in half, and typically differed by a factor of two in the rest."}, "notes": ["The values leave out spin–orbit coupling.", "The remaining notes are on the crystal's structure and ground state.", "r²SCAN can give a metal moments that are too large, or that the real one lacks, and can choose the wrong order."], "caution": "Some of these results are doubtful; see the notes after them.", "structure": {"cell": {"a": 6.154, "c": 14.79}, "sites": [["Ba", "6c", 0, 0, 0.2508], ["Ca", "3a", 0, 0, 0], ["Bi", "3b", 0, 0, 0.5], ["O", "18f", 0.017, 0.4559, 0.2472]], "relaxed_in": "r²SCAN", "starting_structure": "a calculated one from the Open Quantum Materials Database"}, "values": {"log_moment_slope_with_log_volume": 0.18, "hydrostatic_bulk_modulus_GPa": 98.7}, "ground_state": {"method": "r²SCAN", "program": "dft", "energy_above_hull_meV_per_atom": 69, "magnetic_order": "ferromagnetic", "kind_of_order_is_decided_in_this_method": false}, "notes_on_the_results": {"notes": ["With 2% less and more volume (steps of 0.02 in ln V), and the shape and atoms relaxed, in the same magnetic order, the pressure changes by +2.06 and −1.89 GPa, which is a bulk modulus of 98.7 GPa. Each 1% of volume changes a by 0.29% and c by 0.43%.", "The integral of the spin density's size, which is 0.12 μB per atom, changes by −0.37% when squeezed and by +0.36% when stretched, so d ln m/d ln V is 0.18. The net moment doesn't change.", "Its elastic constants didn't settle whether the structure is mechanically stable, and these results are for it with its symmetry kept.", "The remaining notes are on the crystal's structure and ground state.", "The magnetic order is undecided, since the lowest states are too close to rank with confidence.", "The crystal's carriers and moments are those of holes in its anions' p bands. A functional without exact exchange spreads such holes too far, and so can a hybrid on the same symmetric structure. A real crystal would probably trap them, on single anions or in bonds between two, and not be a magnetic metal."]}, "run_times": {"this_property": ["r²SCAN relaxation in a fixed cell, 5 runs (10 atoms, 8×8×8 k-mesh, spin-polarised): from 17 s (1 step) to 53 s (4 steps) on 16 vCPUs (Intel Xeon), summing to 2.8 min."]}}